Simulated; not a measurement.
{"formula": "V3Cr4Mn", "space_group": "P4/mmm", "property": "plasma frequency and Fermi velocity", "method": {"name": "r²SCAN", "program": "The DFT code and BoltzTraP2 26.3.1", "known_error": "In our tests on 28 metals, its plasma frequencies missed the measured ones by 13% in the median and were mostly too high, most of all in the magnets Fe and FeSn, at 1.7 and 2.6 times the measured."}, "notes": ["BoltzTraP2 interpolated the bands from 468 irreducible k-points. The sums over the Fermi surface are at 300 K, without spin–orbit coupling. The plasma frequency is Drude's, unscreened. All electrons are taken to have one mean free path λ, which isn't calculated. Correlations that make electrons heavier are left out.", "These are the figures of the magnetic order that is given, and can change much with that order.", "The remaining notes are on the crystal's structure and ground state.", "r²SCAN puts the magnetic metals Cr, Fe and Co too low in energy beside many of their compounds, so one that has been made can seem unstable, most of all where that element is among its competing phases.", "r²SCAN can give a metal moments that are too large, or that the real one lacks, and can choose the wrong order."], "values": {"plasma_frequency_eV": 4.2, "rms_fermi_velocity_1e5_m_per_s": 3.59, "resistivity_times_mean_free_path_1e-16_ohm_m2": 11.2, "lowest_plasma_frequency_eV": 2.86, "highest_plasma_frequency_eV": 4.73, "resistivity_times_mean_free_path_along_best_axis_1e-16_ohm_m2": 8.81, "resistivity_times_mean_free_path_along_worst_axis_1e-16_ohm_m2": 25.1, "spin_polarisation_of_current_percent": -21}, "structure": {"cell": {"a": 2.96, "c": 11.823}, "sites": [["V", "1a", 0, 0, 0], ["V", "2g", 0, 0, 0.2469], ["Cr", "2h", 0.5, 0.5, 0.1252], ["Cr", "2h", 0.5, 0.5, 0.3736], ["Mn", "1b", 0, 0, 0.5]], "relaxed_in": "r²SCAN", "starting_structure": "a calculated one from the Alexandria database"}, "ground_state": {"method": "r²SCAN", "program": "dft", "energy_above_hull_meV_per_atom": 49, "magnetic_order": "ferrimagnetic"}, "notes_on_the_results": {"notes": ["The plasma frequency is 4.73 eV in the ab plane and 2.86 along c, with a root mean square of 4.20.", "The resistivity times λ is 8.81 × 10⁻¹⁶ Ω m² in the ab plane and 25.1 along c, with a harmonic mean of 11.2.", "The mean plasma frequency is 2.64 eV for the majority spin and 3.27 eV for the minority spin, which add in squares. In these sums the two spins have 0.10 and 0.58 states per eV and atom, with root-mean-square velocities of 6.02 and 3.01 × 10⁵ m/s. With one relaxation time, the current's spin polarisation is 21%, in favour of the minority spin."]}, "run_times": {"this_property": ["r²SCAN single point with band energies, 5 runs (8 atoms, 1,152 k-points, spin-polarised): from 14 s (bands at 198 k-points) to 28 s (bands at 468 k-points) on 16 vCPUs, summing to 98 s.", "BoltzTraP2, band interpolation and Boltzmann transport, 3 runs (8 atoms): from 7 s (16 bands, 84 irreducible k-points) to 9 s (18 bands, 468 irreducible k-points) on 4 vCPUs (Intel Xeon), summing to 24 s.", "Together these used 28 vCPU-minutes."]}}